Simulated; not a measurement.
{"molecule": "AlH(NEtMe)", "what": "The cross section and rate for the ionisation of (ethylmethylamido)hydridoaluminium by electrons, with its polarisability, in the gas", "formula": "C3H9AlN", "ligands": {"NEtMe": "ethylmethylamido"}, "about": "Each species is calculated as one molecule in vacuum, in its lowest form found. Molecules are chosen to fill series, and some have never been made.", "series": ["The ions of MH(NEtMe), in the gas", "The ions of Al(NEtMe)X, in the gas", "The ions of AlHX, in the gas", "The ions of AlH₂₋ₙ(NEtMe)ₙ, in the gas"], "method": {"structure": "The lowest form found of the neutral, a doublet, from starts that the learned potential OrbMol-v2 proposed. It was relaxed in ωB97X-D3(BJ), in PySCF.", "cross_section": "The binary-encounter-Bethe (BEB) model of Kim and Rudd (Phys. Rev. A 50, 3954), a formula with no fitted constant, on the binding and kinetic energies of Hartree–Fock orbitals from PySCF 2.15.1. Those are in def2-TZVP. The level with the largest share (97%) of the orbital that ωB97X-D3(BJ)'s ion lacks is moved to ωB97M-V's vertical ionisation energy, as is any that lies above that, and the others keep Hartree–Fock's energies, which are often too deep. The rates depend strongly on those levels, so they're rougher than the peak. It's the total over all the ions that a collision gives, but leaves out excitation followed by autoionisation. Orbitals of like energies are listed together. Atoms beyond Ne have that basis uncontracted, and SBKJC core potentials, after Huo and Kim (Chem. Phys. Lett. 319, 576). Ionisation from those cores is left out.", "on_G₀W₀'s_levels": "The same sum, on ωB97X-D3(BJ)'s orbitals in that basis, with their binding energies from PySCF's G₀W₀ (density-fitted, by analytic continuation), and with no level moved. Each estimates a band of the photoelectron spectrum, without spin–orbit coupling, though beyond about 20 eV a real band often breaks up into satellites. Levels that DFT puts deeper than 40 eV only keep DFT's energies, and are marked so. A level's make-up is Löwdin's, in the free atoms' orbitals. Each spin has levels of its own, which only roughly stand for the ion's multiplets.", "dipole_and_polarisability": "ωB97M-V without its VV10 term, in PySCF, with all electrons in x2c-TZVPPall and diffuse functions. The polarisability is the electronic part alone, from the dipole in small static fields."}, "checks_against_measurements": ["On 13 measured peak cross sections of main-group molecules (etchants, CO2 and halides of Si, Ga, Ge and Sn), BEB on Hartree–Fock's levels is off by a mean of 1.54 Å² (20.6%), and it misses the limits that were set beforehand (20% in values, 50% in their differences, and 85% of those with the right sign). Its mean signed error is -9.8%, and its largest is 3.71 Å². Its differences between related molecules are 38% off, and 10 of the 11 that are clearly not zero have the right sign. On those 13, BEB on G₀W₀'s levels is off by 22.7%, and misses the limits too. On 7 more (alcohols, oxides of nitrogen and C2H2), which are too few to judge, the two are off by 12.5% and 20.6%, or 16.1% and 19.5% with a rough value for SiMe4.", "The rates, and the cross sections away from the peak, aren't checked.", "On 240 measured photoelectron bands up to 20 eV, of 50 small closed-shell molecules with no metal (matched in order), G₀W₀ is off by a mean of 0.24 eV (1.6%) and at most 1.0 eV, which passes the limit of 3% that was set beforehand. On 58 measured first bands of closed shells, many with heavy atoms, G₀W₀ is off by a mean of 0.15 eV (1.3%) and at most 0.5 eV, which passes the limit of 3% that was set beforehand. Radicals' aren't checked.", "On 16 measured polarisabilities (of hydrides, halides, three metallocenes and OsO4), ωB97M-V is off by a mean of 0.31 Å³ (3.6%), which passes the limit of 6% that was set beforehand, as do its trends. It had no case like this one, so this counts as unchecked."], "vertical_ionisation_energy_eV": {"ωB97M-V": 7.2, "PBE0-D3(BJ)": 7.4, "r²SCAN-D4": 7.43, "B2GP-PLYP-D3(BJ)": 7.3, "CCSD(T)": 7.31}, "Hartree–Fock_orbitals_[binding_eV,kinetic_eV,electrons]": [[8.0, 12.7, 1, "moved to the ionisation energy"], [9.4, 37.6, 2], [11.7, 20.1, 1], [12.4, 26.3, 1], [13.4, 28.5, 3], [13.4, 37.4, 2], [14.0, 21.2, 1], [14.4, 30.4, 2], [15.4, 26.4, 2], [16.8, 30.2, 4], [17.2, 24.6, 2], [22.0, 35.4, 2], [24.1, 38.1, 2], [27.4, 36.8, 2], [32.1, 45.6, 2], [305.8, 436.0, 6], [422.5, 601.9, 2]], "BEB_cross_section_Å²": {"8 eV": 0.194, "10 eV": 0.747, "12 eV": 1.43, "15 eV": 2.85, "20 eV": 5.92, "30 eV": 10.2, "50 eV": 13.5, "70 eV": 14.0, "100 eV": 13.4, "200 eV": 10.4, "500 eV": 5.99, "1000 eV": 3.6}, "its_peak": {"eV": 68, "Å²": 14.0}, "BEB_rate_coefficient_for_Maxwellian_electrons_m³_per_s": {"kT = 2 eV": {"value": 8.8e-16, "with_the_methods'_highest_and_lowest_ionisation_energies": [7.8e-16, 8.8e-16]}, "kT = 3 eV": {"value": 4.8e-15, "with_the_methods'_highest_and_lowest_ionisation_energies": [4.5e-15, 4.8e-15]}, "kT = 5 eV": {"value": 2.4e-14, "with_the_methods'_highest_and_lowest_ionisation_energies": [2.3e-14, 2.4e-14]}, "kT = 10 eV": {"value": 1.1e-13, "with_the_methods'_highest_and_lowest_ionisation_energies": [1.1e-13, 1.1e-13]}}, "on_G₀W₀'s_levels": {"G₀W₀_levels_[binding_eV,kinetic_eV,electrons,make-up]": [[7.7, 13.5, 1, "51% Al 3p, 28% Al 3s"], [8.7, 37.9, 2, "68% N 2p"], [11.2, 24.2, 1, "42% H 1s, 20% N 2p"], [11.6, 28.2, 1, "39% H 1s, 25% N 2p"], [12.6, 37.0, 2, "60% C 2p, 23% H 1s"], [12.7, 26.6, 1, "35% C 2p, 28% H 1s"], [12.8, 29.4, 2, "52% C 2p, 45% H 1s"], [13.2, 21.0, 1, "35% H 1s, 28% C 2p"], [13.6, 31.2, 2, "52% C 2p, 36% H 1s"], [14.5, 26.9, 2, "58% C 2p, 33% H 1s"], [15.6, 30.7, 4, "49% C 2p, 24% N 2p"], [16.0, 24.8, 2, "58% C 2p, 25% H 1s"], [19.7, 36.1, 2, "28% H 1s, 25% C 2p"], [21.4, 39.3, 2, "39% C 2s, 33% H 1s"], [24.1, 37.8, 2, "52% C 2s, 26% H 1s"], [27.4, 46.3, 2, "41% N 2s, 28% C 2s"], [279.9, 435.5, 6, "99% C 1s", "DFT's"], [391.5, 601.4, 2, "100% N 1s", "DFT's"]], "BEB_cross_section_Å²": {"8 eV": 0.0601, "10 eV": 0.685, "12 eV": 1.43, "15 eV": 3.19, "20 eV": 6.72, "30 eV": 11.5, "50 eV": 15.0, "70 eV": 15.4, "100 eV": 14.7, "200 eV": 11.3, "500 eV": 6.47, "1000 eV": 3.89}, "its_peak": {"eV": 66, "Å²": 15.4}, "BEB_rate_coefficient_for_Maxwellian_electrons_m³_per_s": {"kT = 2 eV": 8.2e-16, "kT = 3 eV": 5e-15, "kT = 5 eV": 2.6e-14, "kT = 10 eV": 1.2e-13}, "agreement": "Its first level, at 7.69 eV, is 7% above ωB97M-V's vertical ionisation energy. Its peak is 10% above that on Hartree–Fock's levels, and its rate at kT = 3 eV is 4% above theirs."}, "in_ωB97M-V": {"dipole_moment_D": 1.28, "mean_polarisability_Å³": 12.9}, "atoms_in_ωB97X-D3(BJ)_Å": "Al 0.000 0.000 0.000; H 1.498 -0.139 -0.568; C -2.602 -0.084 1.758; C -1.376 -0.605 2.492; N -0.167 -0.570 1.685; C 0.985 -1.077 2.417; H -2.808 -0.680 0.853; H -3.492 -0.131 2.404; H -2.465 0.965 1.447; H -1.223 -0.012 3.417; H -1.565 -1.644 2.829; H 1.888 -1.045 1.789; H 1.181 -0.478 3.327; H 0.831 -2.126 2.736", "run_times": ["ωB97X-D3(BJ) relaxations of a neutral species, with its vibrations, and its single points in four functionals and with spin–orbit coupling, and its ions at that structure, its Hartree–Fock orbitals and its dipole in small fields, in PySCF (14 atoms): 761 s on 4 vCPUs (Intel Xeon).", "ωB97X-D3(BJ) single points of a neutral and its cation, with the neutral's Hartree–Fock orbitals and G0W0 levels, in PySCF (14 atoms): 91 s on 4 vCPUs (Intel Xeon)."]}